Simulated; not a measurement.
{"formula": "Hf4C2BiP", "space_group": "P-6m2", "property": "relaxed structure and formation energy", "method": {"name": "r²SCAN", "program": "dft", "known_error": "On compounds other than oxides and halides in our tests, it missed measured formation enthalpies by 0.06 eV per atom and volumes by 1.6% on average. Its competing phases and elements may have used any of our builds. Put on one zero, their energies agreed within 0.13 meV per atom in nine of ten, but about one magnetic run in fifty ended in another state."}, "notes": ["A learned potential took the relaxation's first steps, and DFT finished it. No distortion of lower symmetry was looked for, except any that an order of spins or orbitals brings, so the crystal may be unstable against one.", "The values with spin–orbit coupling rest on a further run, with no atom moved. All the others leave it out.", "The hull is built from a list of measured and predicted phases of these elements, in the same method. Most of those were relaxed by a learned potential and then loosely by DFT, which in a few left the potential's cell as it was.", "In our tests the cohesive energies of 22 transition metals missed by 0.4 eV per atom on average, and a compound carries its elements' errors in proportion.", "Without spin–orbit coupling, which lowers free atoms of Tl, Pb, Bi and Po, the cohesive energy is too high.", "The states at the Fermi level are averaged over about 0.1 eV.", "A label such as Hf1 counts that element's sites, in the structure's order.", "Our list of phases has no other structure of this formula, so none was compared."], "values": {"formation_energy_eV_per_atom": -0.95, "energy_above_hull_meV_per_atom": 55, "cohesive_energy_eV_per_atom": 6.74, "band_gap_eV": 0.0, "states_at_fermi_level_per_eV_per_atom": 0.41, "unenhanced_sommerfeld_coefficient_mJ_per_K2_per_mol_of_atoms": 0.96, "density_g_per_cm3": 12.2, "volume_Å3_per_atom": 16.63, "magnetic_order": "none", "formation_energy_with_spin_orbit_eV_per_atom": -0.942, "band_gap_with_spin_orbit_eV": 0.0, "states_at_fermi_level_with_spin_orbit_per_eV_per_atom": 0.41, "dimensions_of_bonding": 3, "is_polar": false, "nearest_neighbours_Å": {"Hf–C": 2.29, "Hf–P": 2.64, "Hf–Bi": 3.12}, "neighbours": {"Hf1": "3 C at 2.34 Å, 3 P at 2.64 Å and 10 Hf (3 at 3.13, 6 at 3.41 and 1 at 3.50 Å) [HfC₃P₃ octahedron, angles 81 to 94°]", "Hf2": "3 C at 2.29 Å, 3 Bi at 3.12 Å and 9 Hf (3 at 3.13 and 6 at 3.41 Å)", "C": "6 Hf (3 at 2.29 and 3 at 2.34 Å)", "Bi": "6 Hf at 3.12 Å and 6 Bi at 3.41 Å [anticuboctahedron]", "P": "6 Hf at 2.64 Å"}, "lowest_mixture_of_other_formulas": [{"formula": "Hf6C4P", "space_group": "Cmcm", "share_of_atoms": 0.55, "formation_energy_eV_per_atom": -1.119, "structure_is_by_analogy": true}, {"formula": "Hf2CBi2", "space_group": "R-3m", "share_of_atoms": 0.25, "formation_energy_eV_per_atom": -0.621, "structure_is_from": "Alexandria"}, {"formula": "HfP", "space_group": "P6_3/mmc", "share_of_atoms": 0.1, "formation_energy_eV_per_atom": -1.437, "structure_is_from": "the Materials Project"}, {"formula": "Hf2BiP", "space_group": "P6_3/mmc", "share_of_atoms": 0.1, "formation_energy_eV_per_atom": -0.914, "structure_is_by_analogy": true}], "energy_above_that_mixture_meV_per_atom": 55}, "structure": {"cell": {"a": 3.414, "c": 13.181}, "sites": [["Hf", "2g", 0, 0, 0.3672], ["Hf", "2h", "1/3", "2/3", 0.1832], ["C", "2i", "2/3", "1/3", 0.2713], ["Bi", "1a", 0, 0, 0], ["P", "1d", "1/3", "2/3", 0.5]], "relaxed_in": "r²SCAN", "before_relaxation": {"source": "a calculated one from the Open Quantum Materials Database", "space_group": "P-6m2", "cell": {"a": 3.413, "c": 13.283}, "sites": [["Hf", "2g", 0, 0, 0.3673], ["Hf", "2h", "1/3", "2/3", 0.184], ["C", "2i", "2/3", "1/3", 0.2717], ["Bi", "1a", 0, 0, 0], ["P", "1d", "1/3", "2/3", 0.5]]}}, "notes_on_the_results": {"notes": ["Through its 3 C and 3 P, Hf1 shares a face with 1 Hf, edges with 9 Hf, and corners with 9 Hf (Hf–C/P–Hf 136 to 178°). Through its 3 C, Hf2 shares edges with 3 Hf, and corners with 9 Hf (Hf–C–Hf 97 to 178°). That count leaves out Bi.", "The formation energy is relative to hcp Hf, graphite, rhombohedral Bi and black P (measured enthalpies usually start from red P or else from white P, which lies higher).", "No lower state came from starting with parallel spins."]}, "run_times": {"relaxation_and_ground_state": ["The learned potential PET-MAD, first guess at the structure, which DFT may not use (8 atoms): 14 s on 4 vCPUs (AMD EPYC).", "r²SCAN single point, 5 runs (8 atoms): from 9 s (300 k-points, light settings) to 23 s (900 k-points) on 4 vCPUs (AMD EPYC), summing to 78 s.", "r²SCAN relaxation (8 atoms, 363 k-points, 6 steps): 26 s on 4 vCPUs (AMD EPYC).", "r²SCAN relaxation (8 atoms, 900 k-points, 4 steps): 15 s on 16 vCPUs (AMD EPYC).", "r²SCAN single point with band energies (8 atoms, 432 k-points, bands at 144 k-points): 24 s on 4 vCPUs (AMD EPYC).", "r²SCAN single point with density of states (8 atoms, 243 k-points, 1,944-point k-mesh for the density of states): 25 s on 4 vCPUs (AMD EPYC).", "r²SCAN+SOC single point with density of states (8 atoms, 243 k-points, 1,944-point k-mesh for the density of states): 23 s on 16 vCPUs (AMD EPYC).", "Together these used 21 vCPU-minutes."]}}